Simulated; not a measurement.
{"formula": "IrPd3Ge4", "space_group": "Pm", "property": "plasma frequency and Fermi velocity", "method": {"name": "r²SCAN", "program": "The DFT code and BoltzTraP2 26.3.1", "known_error": "In our tests on 28 metals, its plasma frequencies missed the measured ones by 13% in the median and were mostly too high, most of all in the magnets Fe and FeSn, at 1.7 and 2.6 times the measured."}, "notes": ["BoltzTraP2 interpolated the bands from 430 irreducible k-points. The sums over the Fermi surface are at 300 K, without spin–orbit coupling. The plasma frequency is Drude's, unscreened. All electrons are taken to have one mean free path λ, which isn't calculated. Correlations that make electrons heavier are left out."], "structure": {"cell": {"a": 5.708, "b": 3.573, "c": 6.258, "beta": 90.2}, "sites": [["Ir", "1a", 0, 0, 0], ["Pd", "1a", 0.4972, 0, 0.1191], ["Pd", "1b", 0.0032, 0.5, 0.6126], ["Pd", "1b", 0.5013, 0.5, 0.5036], ["Ge", "1a", 0.3123, 0, 0.7333], ["Ge", "1a", 0.8196, 0, 0.3821], ["Ge", "1b", 0.1796, 0.5, 0.225], ["Ge", "1b", 0.7007, 0.5, 0.8937]], "relaxed_in": "r²SCAN", "starting_structure": "a calculated one from the Open Quantum Materials Database"}, "values": {"plasma_frequency_eV": 3.86, "rms_fermi_velocity_1e5_m_per_s": 6.22, "resistivity_times_mean_free_path_1e-16_ohm_m2": 21.3, "lowest_plasma_frequency_eV": 2.9, "highest_plasma_frequency_eV": 4.37, "resistivity_times_mean_free_path_along_best_axis_1e-16_ohm_m2": 17.2, "resistivity_times_mean_free_path_along_worst_axis_1e-16_ohm_m2": 36.8}, "ground_state": {"method": "r²SCAN", "program": "dft", "energy_above_hull_meV_per_atom": 0, "magnetic_order": "none"}, "notes_on_the_results": {"notes": ["The plasma frequency is 4.37 eV along b, 4.14 at 4° from the normal to the bc plane and 2.90 at 4° from c, with a root mean square of 3.86. On their own k-mesh, these sums have 0.23 states per eV and atom at the Fermi level.", "The resistivity times λ is 17.2 × 10⁻¹⁶ Ω m² at 2° from the normal to the bc plane, 18.1 along b and 36.8 at 2° from c, with a harmonic mean of 21.3."]}, "run_times": {"this_property": ["r²SCAN single point with band energies, 3 runs (8 atoms, 360 k-points): from 18 s (bands at 168 k-points) to 20 s (bands at 320 k-points) on 16 vCPUs (AMD EPYC), summing to 56 s.", "BoltzTraP2, band interpolation and Boltzmann transport, 2 runs (8 atoms, 4 bands): 5 s (168 irreducible k-points) and 6 s (430 irreducible k-points) on 4 vCPUs (Intel Xeon).", "Together these used 16 vCPU-minutes."]}}